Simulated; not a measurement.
{"formula": "MnSc2Se4", "space_group": "C2/m", "property": "magnetic ordering temperature, exchange couplings and magnons", "method": {"name": "r²SCAN fit to collinear orders' energies, with a classical Monte Carlo", "program": "The DFT code and UppASD 6.0.2", "known_error": "On insulators in our tests, it came within a quarter of the measured ordering temperature for 8 of 17, and was mostly too high."}, "notes": ["The couplings are from the energies of collinear orders, with the relaxed crystal held. 18 runs were made, in cells of up to 28 atoms. The k-meshes have 18 to 36 points.", "The Curie–Weiss temperature is much rougher than an ordering temperature, and can have the wrong sign where couplings compete.", "With the same couplings, quantum spins S would have mean-field and Curie–Weiss temperatures (S + 1)/S times as large as these classical ones.", "For Cr, Mn, Fe and Ni, r²SCAN's couplings are about 1.2 to 2.2 times too strong (judging by Alaei et al., arXiv:2504.15764). Classical spins order too low, which partly hides that in the temperature.", "The remaining notes are on the crystal's structure and ground state.", "r²SCAN can choose the wrong magnetic order, or give one to a crystal that really has none."], "caution": "Some of these results are doubtful; see the notes after them.", "structure": {"cell": {"a": 14.194, "b": 3.839, "c": 6.692, "beta": 117.64}, "sites": [["Mn", "2a", 0, 0, 0], ["Sc", "4i", 0.2634, 0, 0.2758], ["Se", "4i", 0.1221, 0, 0.4443], ["Se", "4i", 0.3684, 0, 0.0244]], "relaxed_in": "r²SCAN", "starting_structure": "a calculated one from the Alexandria database"}, "values": {"neel_temperature_K": null}, "ground_state": {"method": "r²SCAN", "program": "dft", "energy_above_hull_meV_per_atom": 15, "magnetic_order": "antiferromagnetic"}, "notes_on_the_results": {"notes": ["The fit is too poor for any of the figures below to be given as a value. Such a misfit comes from couplings of more than two spins, from orbitals that are filled differently in different orders, or from longer couplings than could be fitted.", "They are fitted to E = −Σ J e·e over pairs of unit vectors, so a positive J favours parallel spins. There are 6 couplings, out to 7.7 Å, which take in those of longer bonds. Of the couplings, 3 are too small to tell from none, and taken as none. The fit misses the energies by 1.4 meV per spin, where those energies span 18 meV per spin. The spins are Mn 5.0 μB, by the orders' net moments.", "The chief couplings in meV, each with the first atom's number of such neighbours and how their spins lie: Mn–Mn −1.81 (2 at 3.84 Å, parallel), −2.33 (4 at 7.35 Å, opposed), −1.88 (4 at 7.40 Å, opposed).", "All of one atom's couplings add up to: Mn +13.2 meV. In such a sum each counts as positive where it favours this order. In the model, parallel spins lie 17 meV per spin above this order, with the structure held.", "In the model this order is stable against every small turn, so no spiral, canting or other order lies lower.", "In a classical Monte Carlo (UppASD) it orders at 35 K, against 51 K in mean field. In one direction the order has next to no stiffness, so the Monte Carlo's figure depends much on the shape of the sample that was simulated, and isn't given as a value. The Curie–Weiss temperature is −79 K for these classical spins.", "Magnons, by UppASD's linear spin-wave theory without anisotropy: their band is 6.7 meV wide, and long waves travel at 6.4 km/s in the fastest direction and 0.74 in the slowest.", "The remaining notes are on the crystal's structure and ground state.", "The crystal lies 15 meV per atom above another structure of this formula, one from the Materials Project in space group Fd-3m.", "Without a U, the gap in r²SCAN of a compound with moments on an open d shell can be several times too narrow."]}, "run_times": {"this_property": ["r²SCAN single point, 8 runs (14 atoms, spin-polarised): from 19 s (30 k-points) to 24 s (3×3×3 k-mesh) on 4 vCPUs (AMD EPYC), summing to 2.9 min.", "r²SCAN single point, 10 runs (spin-polarised): from 9 s (14 atoms, 36 k-points) to 29 s (28 atoms, 18 k-points) on 16 vCPUs (AMD EPYC), summing to 2.5 min.", "UppASD, classical Heisenberg Monte Carlo temperature scan with the model's ground state and spin waves (2 spins and 10 couplings per cell, supercells of some thousands of spins): 29 s on 16 vCPUs (AMD EPYC).", "Together these used 60 vCPU-minutes."]}}